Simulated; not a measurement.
{"material": "amorphous Sn₅₃In₄₇ oxide", "nominal_atomic_percent": {"In": 17.0, "O": 63.83, "Sn": 19.17}, "how_its_cells_were_made": "The learned potential PET-MAD-S 1.6 cooled 6 melts of about 100 atoms (starting temperature 3300 to 3800 K) at 73 to 230 K/ps, with its pressure corrected to DFT's, to 45% of their starting temperature, and then to 300 K in a few ps. VASP, in r²SCAN+rVV10 without spin, then relaxed each glass's atoms and volume at 0 K. Springs kept the hot anions from pairing. So fast a quench leaves more disorder than a real glass has, and the composition may really crystallise or unmix.", "cell": "Number 1 of 6. One cell's values scatter about the glass's.", "atoms_in_the_cell": {"In": 16, "O": 62, "Sn": 19}, "structure": {"method": "A learned potential's quench, last relaxed in r²SCAN+rVV10 by our DFT code.", "cubic_cell_side_angstrom": 10.816, "positions_angstrom": {"In": [[7.56, 3.01, 9.12], [10.13, 9.18, 1.41], [3.69, 5.59, 10.46], [1.77, 6.51, 2.65], [4.5, 3.32, 7.94], [5.74, 6.88, 7.66], [10.0, 1.86, 6.5], [9.32, 0.47, 9.66], [4.31, 10.14, 8.32], [0.62, 9.11, 8.47], [3.75, 5.07, 5.3], [10.25, 3.27, 0.82], [10.44, 7.71, 5.24], [8.5, 6.82, 2.61], [3.83, 0.08, 3.21], [1.21, 3.23, 8.71]], "O": [[2.02, 0.67, 4.34], [0.02, 4.58, 10.2], [2.33, 7.17, 9.84], [7.41, 5.44, 1.37], [5.15, 6.06, 3.64], [5.62, 3.19, 9.73], [1.0, 8.31, 6.65], [2.95, 4.32, 8.95], [9.68, 10.07, 7.91], [5.29, 5.03, 6.77], [1.13, 1.53, 7.31], [10.78, 9.93, 10.37], [6.73, 7.86, 0.97], [7.37, 10.32, 9.41], [4.0, 1.29, 7.91], [8.47, 3.06, 5.4], [0.26, 2.87, 4.82], [2.94, 2.16, 0.07], [9.36, 7.16, 0.54], [7.08, 8.21, 3.69], [1.46, 7.73, 4.21], [6.43, 2.73, 7.0], [1.04, 2.62, 2.06], [8.28, 4.96, 9.36], [5.3, 9.8, 2.06], [2.33, 10.03, 9.55], [7.71, 5.87, 6.88], [0.16, 0.25, 1.85], [10.41, 3.85, 7.58], [3.19, 3.27, 6.22], [2.97, 10.05, 6.7], [10.36, 5.54, 2.81], [4.48, 4.36, 1.27], [0.32, 1.85, 10.12], [9.61, 8.55, 3.38], [7.83, 5.17, 3.96], [2.54, 4.81, 3.66], [9.33, 2.58, 2.66], [8.29, 10.31, 1.27], [8.63, 8.49, 5.96], [5.77, 8.92, 7.34], [9.82, 0.31, 4.77], [3.71, 6.9, 6.35], [8.74, 1.73, 8.13], [6.18, 0.88, 0.5], [5.51, 6.17, 9.64], [5.79, 3.47, 4.46], [7.68, 7.61, 8.75], [10.58, 6.99, 8.74], [3.75, 7.32, 1.56], [2.71, 10.28, 1.42], [4.0, 2.06, 2.47], [7.2, 0.65, 3.62], [4.76, 9.17, 10.12], [7.36, 10.77, 6.1], [8.59, 2.15, 0.06], [1.95, 5.2, 0.99], [6.53, 2.91, 1.82], [4.58, 0.85, 5.08], [1.04, 7.9, 1.16], [3.96, 8.93, 4.1], [10.13, 5.72, 5.71]], "Sn": [[0.43, 6.47, 10.59], [8.2, 9.8, 4.45], [2.72, 3.59, 2.08], [7.81, 1.41, 1.82], [4.91, 2.35, 0.6], [2.74, 8.43, 5.61], [6.16, 4.6, 2.71], [6.4, 1.54, 5.32], [6.99, 4.41, 5.82], [9.51, 5.59, 7.76], [7.42, 6.5, 10.42], [7.79, 9.35, 7.65], [0.26, 1.32, 3.53], [6.45, 9.73, 0.33], [1.55, 0.6, 0.24], [3.0, 8.67, 0.24], [2.82, 1.26, 6.17], [9.75, 4.27, 4.25], [5.26, 7.97, 2.86]]}}, "density": {"method": "The volume that VASP's r²SCAN+rVV10 gave after the learned potential's quench.", "known_error": "It was 4% from the measured density (root mean square) in 45 oxide glasses and dense films.", "g_per_cm3": 6.67}, "thermal_conductivity": {"method": "Calculated by the harmonic theory of Allen and Feldman, in r²SCAN+rVV10 without spin, by our plane-wave PAW DFT code. That relaxed the cell's atoms again at its volume, to 0.003 eV/Å, and found its force constants by perturbation theory, at 500 eV and Γ. They were interpolated to 4×4×4 wavevectors, with the long-ranged forces of the Born charges. A mode's diffusivity sums its couplings to the others by the heat flux, and we gave that sum's delta function a Gaussian's standard deviation of 1.1 meV, which is four spacings of the lower half of the modes. The modes have Bose–Einstein statistics, and the structure is frozen at every temperature. Anharmonicity, the long free paths of sound waves, any electrons' heat and a film's interfaces are left out.", "known_error": "It usually reads low, and it failed its check on films. For about 55 bulk oxide glasses at room temperature, it gave a median 0.8 of the measured value, and 0.65 to 1.1 for eight in ten. About a quarter of those were measured as diffusivities, which we multiplied by our own heat capacities. For 19 oxide and nitride films the median was 0.8 too, but that range was 0.5 to 1.6, and it predicted the changes between one laboratory's films no better than assuming none. In–Zn and In–Ga–Zn oxides read 0.45 to 0.75, and no oxide of Hf or Zr could be checked. Other temperatures are nearly unchecked, and the cold values can be much lower still, as Si₃N₄'s was at 100 K.", "at_300_k_w_per_m_k": 0.814, "along_x_y_and_z_at_300_k_w_per_m_k": [0.82, 0.85, 0.773], "by_temperature_w_per_m_k": {"100 K": 0.441, "150 K": 0.589, "200 K": 0.692, "250 K": 0.764, "300 K": 0.814, "400 K": 0.876, "500 K": 0.909, "600 K": 0.929}}, "dielectric_response": {"method": "Perturbation theory in r²SCAN+rVV10 by our DFT code, on a shifted 2×2×2 mesh, with the ions' part from the harmonic modes at Γ. One soft mode can dominate that part in a cell.", "known_error": "These weren't themselves checked against measurements. In 356 oxide cells both constants were a median 2% above those of a method in VASP, whose static constant erred by about 25% against measured oxides. That one was 1.6 to 1.8 times too high for five of nine films with much La or Zr, and only 0.4 to 0.6 of the four highest measured constants, those of Nb₂O₅, SrTa₂O₆, LaLuO₃ and a bismuth borate.", "electronic_dielectric_constant": 4.33, "static_dielectric_constant": 15.8, "mean_born_charges_e": {"In": 3.35, "O": -2.11, "Sn": 4.07}}, "notes_on_the_results": {"remarks": ["1 of the 6 melts showed Bragg peaks at first, and ended amorphous only when cooled again, faster."]}, "run_times": ["r²SCAN+rVV10 relaxation, perturbation theory with a field and Allen–Feldman sums in our DFT code (97 atoms): 771 s on 16 vCPUs (AMD EPYC)."]}